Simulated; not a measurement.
{"formula": "Y5Ir2Ge", "space_group": "I4/mcm", "property": "Mössbauer parameters", "of": {"nucleus": "193Ir"}, "method": {"name": "r²SCAN", "program": "dft", "known_error": "These runs use's own PAW data, which differ from the ground state's."}, "notes": ["Spin–orbit coupling is left out, which can move the gradients at and beside Ir. In our tests it moved some heavy elements' by next to nothing, and Bi's in Bi₂Se₃ by over half."], "structure": {"cell": {"a": 7.651, "c": 13.213}, "sites": [["Y", "4c", 0, 0, 0], ["Y", "16l", 0.1621, 0.6621, 0.1398], ["Ir", "8h", 0.3639, 0.8639, 0], ["Ge", "4a", 0, 0, 0.25]], "relaxed_in": "r²SCAN", "starting_structure": "a guess, made by putting other elements into a known structure and scaling its cell"}, "values": {"sites": {"Ir": {"isomer_shift_mm_per_s": 2.4, "quadrupole_splitting_mm_per_s": -2.91, "Vzz_1e21_V_per_m2": -18.3, "asymmetry": 0.44, "Vzz_axis": "at right angles to c (towards a neighbouring Ir)"}}}, "ground_state": {"method": "r²SCAN", "program": "dft", "energy_above_hull_meV_per_atom": 56, "magnetic_order": "none"}, "notes_on_the_results": {"notes": ["The parameters are for atoms at rest. Velocities are for the γ ray of 73 keV. The splitting has the sign of eQVzz, for the ground level's tabulated quadrupole moment Q of +751 mb (Stone, IAEA, INDC(NDS)-0833, 2021).", "By Löwdin's projections in the DFT code, Ir's d orbitals hold 8.16 electrons, and dxy + dx²−y² − (dxz + dyz)/2 − dz² is +0.05, with z along the axis of Vzz. These counts move charge from anions to cations, so they compare only between sites with like neighbours, and to about 0.03 electron. A positive imbalance makes Vzz more positive, but uneven p orbitals, which aren't counted, often outweigh it.", "The isomer shift is against Ir metal, from the density at the nucleus by a straight line that is fitted to the measured shifts of 7 sites. So few sites make the known error itself unsure, and five of them are complex ions, which we calculated in salts of our own choice."]}, "run_times": {"this_property": ["r²SCAN single point with electric field gradients (16 atoms, 600 k-points): 2.3 min on 4 vCPUs (Intel Xeon).", "r²SCAN single point with electric field gradients on a coarser k-mesh as a check (16 atoms, 245 k-points): 83 s on 4 vCPUs (Intel Xeon).", "r²SCAN single point (16 atoms, 245 k-points): 66 s on 4 vCPUs (Intel Xeon).", "Together these used 19 vCPU-minutes."]}}